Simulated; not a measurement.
{"formula": "Sr2ZrGeO6", "space_group": "Fm-3m", "property": "orbital make-up of the electronic states", "method": {"name": "r²SCAN, with Löwdin's projections of the states", "program": "our DFT code", "known_error": "In our tests on 61 crystals, our DFT code and VASP agreed within 0.05 eV on a centre and 1 point on a share nine times in ten, but another choice of orbitals often changes a share by 10 to 60% of itself, and typically moves a centre by 0.1 eV, or by 0.3 for an early metal's d and 0.7 for a metal's p."}, "notes": ["Our DFT code projects the states on free atoms' orbitals, made orthogonal by Löwdin's method, and our own script averages over energy, so counts and shares are approximate.", "A shell's centre is the mean energy of the middle 80% of its filled states, over all its element's atoms, and its marks are the means around their 10% and 90% points. Its count includes its share of the bonds, so a formally empty shell has one too.", "What a shell has below the lowest energy that is counted, as in the 2s bands of N, O and F, is left out, so its count can be short.", "Energies are from the valence-band top, and states are counted down to −12 eV, or −17 for Ge 4s. A shell may have gaps between its marks, so its centre is a mean and needn't be a level. Weight in a distant band can pull a mark far out, and the centre too.", "The shares of the highest filled and the lowest empty state are means over any states that are degenerate with them. Those within 0.3 eV can differ, since a flatter band nearby can outweigh that state.", "The rest of the states lies in shells that aren't named, such as most elements' outer s, or in no orbital, as between the atoms. Most metals' empty p shells aren't projected on, so their neighbours' counts and shares take in part of that weight.", "The empty d shell of Sr is projected on for the shares, and not for the counts.", "The d shell of Sr is wide enough to take in part of the neighbours' states, so its weight in the filled states can be too high.", "The remaining notes are on the crystal's structure and ground state.", "The gap in r²SCAN is typically 20 to 30% too narrow, by our tests."], "values": {"filled_shells": {"Zr 4d": {"electrons_per_atom": 1.9, "centre_eV": -3.23, "lower_mark_eV": -5.3, "upper_mark_eV": -1.8}, "Ge 4s": {"electrons_per_atom": 0.6, "centre_eV": -7.38, "lower_mark_eV": -7.9, "upper_mark_eV": -6.9}, "Ge 4p": {"electrons_per_atom": 0.9, "centre_eV": -4.54, "lower_mark_eV": -5.0, "upper_mark_eV": -3.3}, "O 2p": {"electrons_per_atom": 5.1, "centre_eV": -2.16, "lower_mark_eV": -4.8, "upper_mark_eV": -0.6}}, "shares_within_0.3_eV_of_the_valence_band_top_percent": {"O 2p": 97, "Sr 4d": 2, "the rest": 1}, "shares_within_0.3_eV_of_the_conduction_band_bottom_percent": {"Zr 4d": 68, "Sr 4d": 14, "O 2p": 13, "the rest": 5}, "shares_of_the_highest_filled_state_percent": {"O 2p": 99, "the rest": 1}, "shares_of_the_lowest_empty_state_percent": {"Zr 4d": 65, "Sr 4d": 17, "O 2p": 12, "the rest": 5}}, "structure": {"cell": {"a": 7.925}, "sites": [["Sr", "8c", 0.25, 0.25, 0.25], ["Zr", "4a", 0, 0, 0], ["Ge", "4b", 0.5, 0.5, 0.5], ["O", "24e", 0.2611, 0, 0]], "relaxed_in": "r²SCAN", "starting_structure": "a calculated one from the Materials Project"}, "ground_state": {"method": "r²SCAN", "program": "our DFT code", "energy_above_hull_meV_per_atom": 5, "magnetic_order": "none"}, "run_times": {"this_property": ["Our DFT code, r²SCAN single point with density of states, 2 runs (10 atoms, 6×6×6 k-mesh, 12×12×12 k-mesh for the density of states): 11 to 12 s each on 4 vCPUs (AMD EPYC).", "Of these, the runs added for the analysis of the shells (methods run: r²SCAN) used 44 vCPU-seconds.", "Of these, the runs added for the analysis of the band edges (methods run: r²SCAN) used 48 vCPU-seconds.", "A calculation may also rest on runs that weren't added for it."]}}